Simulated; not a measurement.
{"material": "amorphous Al₅₄B₄₆ oxide", "nominal_atomic_percent": {"Al": 21.6, "B": 18.4, "O": 60.0}, "how_its_cells_were_made": "The learned potential PET-MAD-S 1.6 cooled 6 melts of about 100 atoms (starting temperature 3200 to 3500 K) at 89 to 97 K/ps, with its pressure corrected to DFT's, to 45% of their starting temperature, and then to 300 K in a few ps. VASP, in r²SCAN+rVV10 without spin, then relaxed each glass's atoms and volume at 0 K. Springs kept the hot anions from pairing. So fast a quench leaves more disorder than a real glass has, and the composition may really crystallise or unmix.", "cells": 6, "density": {"method": "The volume that VASP's r²SCAN+rVV10 gave after the learned potential's quench.", "known_error": "It was 4% from the measured density (root mean square) in 45 oxide glasses and dense films.", "g_per_cm3": 2.58}, "thermal_conductivity": {"method": "Calculated by the harmonic theory of Allen and Feldman, in r²SCAN+rVV10 without spin, by our plane-wave PAW DFT code. That relaxed each cell's atoms again at its volume, to 0.003 eV/Å, and found its force constants by perturbation theory, at 500 eV and Γ. They were interpolated to 4×4×4 wavevectors, with the long-ranged forces of the Born charges. A mode's diffusivity sums its couplings to the others by the heat flux, and we gave that sum's delta function a Gaussian's standard deviation of 1.7 to 1.8 meV, which is four spacings of the lower half of the modes. The modes have Bose–Einstein statistics, and the structure is frozen at every temperature. Anharmonicity, the long free paths of sound waves, any electrons' heat and a film's interfaces are left out.", "known_error": "It usually reads low, and it failed its check on films. For about 55 bulk oxide glasses at room temperature, it gave a median 0.8 of the measured value, and 0.65 to 1.1 for eight in ten. About a quarter of those were measured as diffusivities, which we multiplied by our own heat capacities. For 19 oxide and nitride films the median was 0.8 too, but that range was 0.5 to 1.6, and it predicted the changes between one laboratory's films no better than assuming none. In–Zn and In–Ga–Zn oxides read 0.45 to 0.75, and no oxide of Hf or Zr could be checked. Other temperatures are nearly unchecked, and the cold values can be much lower still, as Si₃N₄'s was at 100 K.", "numerical_tests": "In tests on three to fourteen oxide cells each, other k-points, a higher cutoff or HSE06 moved the value at 300 K by under 2%. Twice the atoms moved Al₂O₃'s by 2%, and SiO₂'s by −1 ± 8%. VASP's force constants, with our own sum, agreed within 3% in two cells.", "at_300_k_w_per_m_k": 0.979, "its_standard_error_over_the_cells": 0.04, "by_cell_at_300_k_w_per_m_k": {"1": 0.89, "2": 0.983, "3": 1.04, "4": 0.847, "5": 1.09, "6": 1.03}, "thermal_diffusivity_at_300_k_mm2_per_s": 0.459, "by_temperature_w_per_m_k": {"100 K": 0.428, "150 K": 0.631, "200 K": 0.783, "250 K": 0.896, "300 K": 0.979, "400 K": 1.09, "500 K": 1.16, "600 K": 1.21}}, "minimum_thermal_conductivity": {"method": "Cahill and Pohl's formula, for comparison, with the speeds of sound from Voigt's averages of VASP's r²SCAN+rVV10 elastic constants. For those a learned potential proposed how the ions follow a strain.", "known_error": "For about 75 oxides and nitrides, the value at 300 K was a median 1.0 times the measured one, and 0.7 to 1.6 for eight in ten. Such cells' Young's moduli average about a fifth under the measured ones, so the speeds are probably a tenth low.", "longitudinal_and_transverse_speeds_km_per_s": [6.74, 3.79], "at_300_k_w_per_m_k": 1.3, "at_high_temperature_w_per_m_k": 1.6}, "thermodynamics": {"method": "Our harmonic sums over the same r²SCAN+rVV10 modes of our DFT code, at constant volume.", "known_error": "They weren't checked against measurements. They leave out anharmonicity, expansion, the glass transition and the configurational entropy.", "heat_capacity_j_per_g_k": {"100 K": 0.266, "150 K": 0.436, "200 K": 0.588, "250 K": 0.718, "300 K": 0.827, "400 K": 0.99, "500 K": 1.1, "600 K": 1.18}, "vibrational_entropy_at_300_k_j_per_k_and_mole_of_atoms": 12.7, "zero_point_energy_mev_per_atom": 109.0}, "vibrations": {"method": "Our sums over the same harmonic r²SCAN+rVV10 modes and Allen–Feldman diffusivities of our DFT code, with the cells pooled. A participation ratio is 1 where all atoms share a mode's energy equally.", "known_error": "They weren't checked against measurements. In four cells of various glasses, VASP's wavenumbers agreed within about 5 cm⁻¹ (root mean square). So small a cell describes the lowest band poorly, and overstates a localised mode's participation ratio.", "columns": ["per cent of the modes", "their mean diffusivity in mm²/s", "per cent of the conductivity at 300 K", "their mean participation ratio at Γ", "per cent of the infrared intensity at Γ, by the Born charges of every cell"], "by_wavenumber_per_cm": {"0 to 100": [3.9, 0.888, 12.8, 0.33, 0.3], "100 to 200": [11.2, 0.615, 24.8, 0.4, 1.0], "200 to 300": [11.9, 0.533, 21.2, 0.43, 2.2], "300 to 400": [11.3, 0.47, 16.0, 0.42, 3.8], "400 to 500": [9.3, 0.398, 9.7, 0.41, 6.0], "500 to 600": [9.0, 0.323, 6.3, 0.38, 7.4], "600 to 700": [10.7, 0.234, 4.5, 0.31, 11.1], "700 to 800": [8.6, 0.214, 2.6, 0.28, 9.7], "800 to 900": [5.1, 0.181, 1.0, 0.17, 7.7], "900 to 1000": [4.1, 0.117, 0.4, 0.13, 5.4], "1000 to 1100": [3.1, 0.06, 0.1, 0.09, 4.0], "1100 to 1200": [2.2, 0.118, 0.1, 0.07, 7.6], "1200 to 1300": [2.9, 0.146, 0.1, 0.09, 8.1], "1300 to 1400": [2.1, 0.108, 0.1, 0.06, 7.1], "1400 to 1500": [2.7, 0.17, 0.1, 0.07, 10.7], "1500 to 1600": [1.9, 0.262, 0.1, 0.08, 7.2], "1600 to 1700": [0.2, 0.174, 0.0, 0.03, 0.8]}}, "dielectric_response": {"method": "Perturbation theory in r²SCAN+rVV10 by our DFT code, on a shifted 2×2×2 mesh, with the ions' part from the harmonic modes at Γ. One soft mode can dominate that part in a cell, so these are medians over every cell.", "known_error": "These weren't themselves checked against measurements. In 356 oxide cells both constants were a median 2% above those of a method in VASP, whose static constant erred by about 25% against measured oxides. That one was 1.6 to 1.8 times too high for five of nine films with much La or Zr, and only 0.4 to 0.6 of the four highest measured constants, those of Nb₂O₅, SrTa₂O₆, LaLuO₃ and a bismuth borate.", "electronic_dielectric_constant": 2.52, "static_dielectric_constant": 6.51, "mean_born_charges_e": {"Al": 2.79, "B": 2.21, "O": -1.68}}, "run_times": ["r²SCAN+rVV10 relaxation, perturbation theory with a field and Allen–Feldman sums in our DFT code, 6 runs (100 atoms): 282 to 372 s each on 16 vCPUs (AMD EPYC)."]}